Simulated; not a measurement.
{"material": "amorphous MgAl₂O₄", "defect": "Os in place of Mg", "method": "These results are calculated by density functional theory, in the hybrid HSE06 unless a key names another functional. The film is modelled by 6 periodic cells, with no surface, which were chosen from 8 for a low energy and a wide gap. First the learned potential PET-MAD-S 1.6 quenched them from the melt at about 60 K/ps, with springs to keep hot anions from pairing. r²SCAN then aged each by keeping whichever of over 100 local disturbances lowered it, and r²SCAN+rVV10 relaxed it to zero stress. Plain r²SCAN then relaxed its atoms once more. Each site is a random Mg atom of a cell. The film only relaxes about the defect, and isn't melted or annealed with it, so an impurity that was there during growth may be bonded otherwise. Our plane-wave PAW DFT code relaxed each charge at fixed volume and spin, first in r²SCAN (500 eV) from distorted starts and from the neighbouring charges' structures, and then in HSE06 (450 eV) from the best of those, at the k-point (¼, ¼, ¼), with Γ too for the band edges. Spin–orbit coupling and zero-point motion are left out. Charged cells have Kumagai and Oba's correction, and vertical levels that of Gake et al., both in our own code, with the film's dielectric constants from perturbation theory in r²SCAN, at Γ in one to three of its cells.", "known_error": "In our tests, mostly on vacancies, H and main-group guests in oxides and nitrides, a site's thermodynamic level in HSE06 moved by 0.05 eV in VASP at the same structures (root mean square), by 0.2 in a cell four times as large, and by 0.2 with 60% more starts, which moved a mean of six sites by 0.1. Most hardly moved, and a few by 1 eV or more. Those starts moved HSE06's vertical levels by 0.4 eV, and formation energies in both HSE06 and r²SCAN by 0.2, apart from two sites in Si₃N₄. Where we compared them, HSE06's gaps of such cells lay from about 1.5 eV under measured ones (SiO₂ and AlN) to about 1 over (Nb₂O₅), so whether a level near an edge is in a real film's gap isn't settled.", "check_against_measurements": "In HSE06, eleven vertical levels in amorphous oxides were 0.9 eV from measured absorption, photoemission and detrapping energies (root mean square), which misses our bar of 0.6, though an absorption also has the attraction that these leave out. The error in a change was 1.2 eV, against 2.1 for predicting none. HSE06's thermodynamic levels in two silicate glasses failed against redox potentials in melts: under 80% of pairs were in order, and changes were worse than predicting none. A melt compensates each charge and these cells don't, and the errors follow the defect's charge, by about 1 eV for each unit.", "definitions": "A level is the Fermi level at which two relaxed charges are equal in energy, whatever barrier lies between them. A vertical level keeps the atoms of its first charge, and has no attraction between electron and hole. Each method's edges are its own highest filled and lowest empty levels of the same cell with nothing added. They can be tail states, and they and the film's own traps can lie on the miscoordinated atoms that a fast quench leaves. U is the level at which a charge gains an electron less that at which it loses one. It is given only at sites where every carrier is on or beside the defect, and the spin on the Os changes in both steps with no bond between anions made or broken, so its mean needn't be the difference of the mean levels. A carrier counts as spread if under about half of it lies in a sphere of 15 atoms' volume. So small a cell can't hold a shallow, hydrogen-like state. A state with no unpaired electron is spin-restricted. Each method has its own state of each charge, which is the lowest that it found, except that one with a spread carrier has to be 0.7 eV lower to count, and one with a carrier trapped elsewhere 0.5 eV. Charges that weren't tried can be lower, as the film itself can trap further carriers. A bond is any contact within 0.45 Å of the covalent radii's sum that no third atom bridges at over 80°. Formation energies have the Fermi level at the method's own valence edge, and exchange atoms with hcp Os and hcp Mg. They leave out what the glass itself gained, where undoing the defect shows a gain. If the Os held all the change, its formal valence would be the charge plus 2. An atom's spin or share is that in its Voronoi cell.", "charges_tried": ["+3", "+2", "+1", "0", "−1"], "charges_left_out_as_too_large_for_the_cell": ["+4"], "site": "6 of 6", "place_angstrom": [8.75, 4.52, 0.59], "bonds_of_the_Mg_that_was_there_in_r2scan": "O at 1.98, O at 2.07, O at 2.08, O at 2.16, O at 2.17 Å", "the_host_cells_atoms_by_number_of_bonds_in_r2scan": {"Al": {"4": 23, "5": 6, "6": 1}, "Mg": {"4": 3, "5": 10, "6": 2}, "O": {"2": 1, "3": 36, "4": 23}}, "structure_before_relaxing_made_from_the_r2scan_host": {"lattice_angstrom": [[10.777, 0.455, 0.009], [0.46, 10.719, 0.26], [0.009, 0.255, 10.437]], "positions_angstrom": {"Al1": [5.58, 5.84, 9.17], "Al2": [3.42, 5.68, 2.55], "Al3": [3.19, 7.6, 10.4], "Al4": [10.91, 7.43, 4.45], "Al5": [8.45, 6.9, 9.33], "Al6": [9.54, 1.16, 0.2], "Al7": [2.92, 4.73, 9.94], "Al8": [7.82, 10.44, 2.09], "Al9": [3.44, 0.63, 5.79], "Al10": [1.06, 5.34, 6.93], "Al11": [5.1, 0.59, 8.4], "Al12": [5.46, 10.96, 3.28], "Al13": [1.21, 2.28, 7.05], "Al14": [6.69, 5.85, 2.71], "Al15": [5.14, 2.85, 4.36], "Al16": [1.05, 9.65, 5.52], "Al17": [4.01, 3.77, 7.15], "Al18": [10.53, 1.83, 4.26], "Al19": [8.96, 7.82, 1.98], "Al20": [1.14, 8.8, 1.33], "Al21": [8.56, 9.92, 9.48], "Al22": [2.88, 5.2, 4.97], "Al23": [10.39, 8.37, 7.39], "Al24": [2.62, 1.91, 9.52], "Al25": [9.21, 4.4, 7.42], "Al26": [1.63, 0.43, 1.91], "Al27": [6.62, 8.29, 3.85], "Al28": [11.25, 3.87, 10.9], "Al29": [7.09, 1.99, 6.51], "Al30": [5.28, 3.91, 1.31], "Mg31": [6.42, 8.4, 0.44], "Mg32": [6.76, 9.64, 7.0], "Mg33": [8.61, 10.13, 4.85], "Mg34": [3.24, 8.6, 4.04], "Mg35": [9.54, 4.7, 3.35], "Mg36": [6.44, 4.97, 5.8], "Mg37": [7.59, 2.41, 3.0], "Mg38": [1.14, 10.15, 9.04], "Mg39": [9.51, 1.0, 7.07], "Mg40": [8.37, 6.99, 5.31], "Mg41": [4.3, 10.02, 1.06], "Mg42": [0.45, 5.89, 0.9], "Mg43": [6.89, 3.56, 8.7], "Mg44": [2.75, 2.63, 2.42], "O45": [10.46, 10.87, 4.7], "O46": [2.54, 9.39, 2.22], "O47": [1.3, 1.29, 8.51], "O48": [1.77, 8.66, 10.11], "O49": [1.33, 8.23, 4.53], "O50": [3.48, 6.61, 4.06], "O51": [3.31, 3.4, 8.81], "O52": [2.79, 4.26, 3.44], "O53": [5.02, 10.57, 7.17], "O54": [6.17, 4.46, 10.26], "O55": [7.74, 4.51, 2.29], "O56": [11.22, 9.96, 7.28], "O57": [10.61, 4.61, 1.73], "O58": [6.79, 0.56, 3.42], "O59": [9.0, 8.45, 8.53], "O60": [0.23, 3.79, 7.29], "O61": [2.77, 5.04, 6.8], "O62": [7.05, 7.43, 2.1], "O63": [9.5, 6.68, 3.57], "O64": [8.37, 9.09, 3.19], "O65": [1.2, 4.74, 10.0], "O66": [4.53, 8.32, 0.25], "O67": [2.71, 10.2, 5.5], "O68": [9.26, 2.89, 3.88], "O69": [8.2, 11.1, 6.63], "O70": [6.72, 2.97, 5.14], "O71": [2.91, 2.23, 6.52], "O72": [7.25, 8.64, 5.49], "O73": [3.59, 3.76, 0.94], "O74": [3.87, 0.73, 9.61], "O75": [3.85, 6.18, 9.47], "O76": [6.9, 10.19, 9.01], "O77": [8.41, 9.19, 0.7], "O78": [9.37, 0.44, 9.09], "O79": [1.0, 5.57, 5.15], "O80": [8.39, 5.31, 6.21], "O81": [0.62, 10.52, 1.11], "O82": [8.37, 2.8, 7.48], "O83": [9.88, 8.12, 5.76], "O84": [5.13, 9.24, 3.8], "O85": [0.14, 1.45, 6.0], "O86": [4.4, 1.28, 4.47], "O87": [6.14, 10.24, 1.61], "O88": [1.12, 1.51, 3.17], "O89": [9.79, 3.11, 10.33], "O90": [4.51, 4.16, 5.38], "O91": [5.55, 2.85, 2.65], "O92": [8.17, 1.18, 1.26], "O93": [6.62, 6.41, 4.37], "O94": [2.45, 6.37, 1.26], "O95": [9.14, 6.56, 0.51], "O96": [6.7, 7.16, 9.39], "O97": [1.72, 1.91, 0.62], "O98": [0.48, 6.57, 7.94], "O99": [3.46, 0.77, 2.1], "O100": [5.12, 5.5, 2.06], "O101": [5.79, 2.13, 7.78], "O102": [8.58, 5.16, 8.91], "O103": [5.59, 4.83, 7.69], "O104": [10.78, 8.09, 1.86], "Os105": [8.75, 4.52, 0.59]}}, "gap_in_hse06_ev": 5.0, "gap_in_r2scan_ev": 3.91, "levels": [{"charges": "+3/+2", "above_valence_edge_in_hse06_ev": 1.15, "below_conduction_edge_in_hse06_ev": 3.86, "above_valence_edge_in_r2scan_ev": 0.48}, {"charges": "+2/+1", "above_valence_edge_in_hse06_ev": 1.92, "below_conduction_edge_in_hse06_ev": 3.08, "above_valence_edge_in_r2scan_ev": 1.2}, {"charges": "+1/0", "above_valence_edge_in_hse06_ev": 3.19, "below_conduction_edge_in_hse06_ev": 1.81, "above_valence_edge_in_r2scan_ev": 2.25}, {"charges": "0/−1", "above_valence_edge_in_hse06_ev": 3.78, "below_conduction_edge_in_hse06_ev": 1.23, "above_valence_edge_in_r2scan_ev": 2.85}], "vertical_levels": [{"from_charge": "+3", "to_charge": "+2", "above_valence_edge_in_hse06_ev": 2.28, "below_conduction_edge_in_hse06_ev": 2.72}, {"from_charge": "+2", "to_charge": "+3", "above_valence_edge_in_hse06_ev": -0.16, "below_conduction_edge_in_hse06_ev": 5.17, "notes_on_hse06": ["Here it lies within the valence band."]}, {"from_charge": "+2", "to_charge": "+1", "above_valence_edge_in_hse06_ev": 3.51, "below_conduction_edge_in_hse06_ev": 1.49}, {"from_charge": "+1", "to_charge": "+2", "above_valence_edge_in_hse06_ev": 0.62, "below_conduction_edge_in_hse06_ev": 4.39}, {"from_charge": "+1", "to_charge": "0", "above_valence_edge_in_hse06_ev": 4.55, "below_conduction_edge_in_hse06_ev": 0.46}, {"from_charge": "0", "to_charge": "+1", "above_valence_edge_in_hse06_ev": 1.24, "below_conduction_edge_in_hse06_ev": 3.77}, {"from_charge": "0", "to_charge": "−1", "above_valence_edge_in_hse06_ev": 5.01, "below_conduction_edge_in_hse06_ev": -0.01, "notes_on_hse06": ["Here it lies within the conduction band."]}, {"from_charge": "−1", "to_charge": "0", "above_valence_edge_in_hse06_ev": 2.5, "below_conduction_edge_in_hse06_ev": 2.5}], "u_by_charge_in_hse06_ev": {"+2": 0.77, "+1": 1.27, "0": 0.59}, "states_in_hse06": [{"charge": "+3", "unpaired_electrons": 3, "carriers": "on or beside the defect", "lowest_of_the_charges_tried_at_fermi_levels": "below 1.15 eV", "formation_energy_in_r2scan_ev": 4.08, "correction_included_in_hse06_ev": 2.33, "bonds_of_the_added_Os": "O at 1.93, O at 1.95, O at 1.96, O at 1.97, O at 1.99, O at 2.13 Å", "atoms_with_most_spin": [{"atom": "Os105", "spin": 2.06}, {"atom": "O95", "spin": 0.18, "from_the_added_atom_angstrom": 1.9, "bonds": "Al at 1.81, Os at 1.93, Mg at 2.32 Å"}, {"atom": "O102", "spin": 0.16, "from_the_added_atom_angstrom": 2.0, "bonds": "Al at 1.82, Os at 1.96, Mg at 2.16 Å"}, {"atom": "O54", "spin": 0.15, "from_the_added_atom_angstrom": 2.0, "bonds": "Al at 1.78, Mg at 1.94, Os at 1.95 Å"}], "unpaired_electrons_tried_in_either_method": [1, 3], "starts": {"HSE06": 1, "r²SCAN": 17}, "largest_force_ev_per_angstrom": 0.015, "relaxed_positions_of_atoms_that_moved_over_0.15_angstrom": {"Al1": [4.78, 6.15, 7.79], "Al3": [3.37, 7.66, 10.33], "Al4": [11.04, 7.28, 4.72], "Al5": [7.71, 6.89, 8.79], "Al7": [3.12, 4.78, 9.92], "Al10": [1.41, 5.54, 7.18], "Al11": [5.04, 0.46, 8.37], "Al13": [1.3, 2.39, 7.11], "Al17": [4.27, 3.31, 7.14], "Al19": [9.21, 8.09, 2.24], "Al22": [3.07, 5.25, 4.93], "Al23": [10.39, 8.28, 7.63], "Al25": [9.59, 3.92, 6.74], "Al27": [6.28, 8.06, 4.17], "Al28": [11.16, 4.01, 10.68], "Al29": [7.02, 1.81, 6.52], "Al30": [5.45, 3.85, 1.27], "Mg31": [6.51, 8.36, 0.87], "Mg32": [6.67, 9.27, 7.12], "Mg34": [3.09, 8.63, 4.03], "Mg35": [9.65, 4.83, 3.09], "Mg36": [6.66, 4.71, 5.74], "Mg39": [9.45, 0.86, 6.99], "Mg42": [0.7, 6.2, 0.07], "Mg43": [6.98, 3.63, 8.55], "O45": [10.42, 11.09, 5.15], "O48": [1.94, 8.73, 10.09], "O50": [3.58, 6.67, 3.95], "O51": [3.28, 3.45, 8.66], "O52": [2.86, 4.33, 3.3], "O53": [5.0, 10.4, 7.15], "O54": [6.7, 4.02, 10.44], "O55": [7.86, 4.73, 2.2], "O57": [10.17, 5.11, 1.05], "O59": [8.84, 8.33, 8.58], "O60": [0.5, 3.98, 7.38], "O61": [3.24, 5.73, 6.83], "O62": [7.19, 7.62, 2.6], "O63": [9.73, 6.77, 3.57], "O64": [9.07, 9.52, 3.17], "O65": [1.4, 4.71, 9.91], "O66": [4.71, 8.32, 0.32], "O68": [9.36, 3.01, 3.64], "O69": [8.1, 10.93, 6.71], "O70": [6.7, 2.82, 5.15], "O71": [2.94, 2.07, 6.54], "O72": [7.37, 8.56, 5.42], "O73": [3.84, 3.59, 0.75], "O75": [3.88, 6.27, 9.29], "O79": [1.28, 5.52, 5.35], "O80": [8.61, 5.07, 5.92], "O83": [9.99, 7.73, 6.06], "O84": [4.99, 9.21, 4.0], "O85": [-0.12, 2.03, 6.07], "O87": [6.16, 10.17, 1.77], "O89": [9.6, 3.22, 10.36], "O90": [4.37, 3.96, 5.39], "O91": [5.7, 2.94, 2.7], "O93": [6.49, 6.21, 4.48], "O94": [2.61, 6.28, 1.05], "O95": [7.59, 6.43, 0.15], "O96": [6.25, 7.22, 7.86], "O97": [1.61, 2.07, 0.64], "O98": [0.73, 6.7, 8.31], "O100": [5.23, 5.52, 1.91], "O101": [5.64, 2.06, 7.67], "O102": [8.44, 5.22, 8.8], "O103": [5.61, 4.61, 7.52], "O104": [10.74, 8.01, 1.32], "Os105": [8.38, 4.68, 0.3]}}, {"charge": "+2", "unpaired_electrons": 2, "carriers": "on or beside the defect", "lowest_of_the_charges_tried_at_fermi_levels": "above 1.15 eV and below 1.92 eV", "formation_energy_in_r2scan_ev": 4.57, "correction_included_in_hse06_ev": 1.17, "bonds_of_the_added_Os": "O at 1.96, O at 1.99, O at 2.02, O at 2.06, O at 2.10, O at 2.15 Å", "atoms_with_most_spin": [{"atom": "Os105", "spin": 1.48}, {"atom": "O95", "spin": 0.15, "from_the_added_atom_angstrom": 2.0, "bonds": "Al at 1.78, Os at 1.96, Mg at 2.28 Å"}], "other_minima": [{"uncorrected_energy_over_this_in_hse06_ev": 0.34, "unpaired_electrons": 0}, {"uncorrected_energy_over_this_in_hse06_ev": 0.93, "unpaired_electrons": 4}], "unpaired_electrons_tried_in_either_method": [0, 2, 4], "starts": {"HSE06": 3, "r²SCAN": 20}, "largest_force_ev_per_angstrom": 0.023, "relaxed_positions_of_atoms_that_moved_over_0.15_angstrom": {"Al1": [4.76, 6.16, 7.81], "Al3": [3.35, 7.67, 10.35], "Al4": [11.04, 7.27, 4.72], "Al5": [7.73, 6.88, 8.76], "Al7": [3.12, 4.77, 9.93], "Al10": [1.37, 5.52, 7.21], "Al17": [4.24, 3.33, 7.15], "Al19": [9.19, 8.09, 2.24], "Al22": [3.05, 5.24, 4.95], "Al23": [10.4, 8.3, 7.63], "Al25": [9.33, 4.31, 7.26], "Al27": [6.29, 8.09, 4.15], "Al28": [11.19, 4.0, 10.75], "Al30": [5.46, 3.91, 1.3], "Mg31": [6.53, 8.31, 0.83], "Mg32": [6.67, 9.3, 7.11], "Mg35": [9.64, 4.81, 3.1], "Mg36": [6.62, 4.77, 5.76], "Mg39": [9.5, 0.91, 6.94], "Mg42": [0.67, 6.14, 0.19], "O45": [10.42, 11.03, 5.05], "O48": [1.95, 8.76, 10.09], "O52": [2.83, 4.35, 3.33], "O53": [4.99, 10.41, 7.15], "O54": [6.66, 4.05, 10.46], "O55": [7.83, 4.68, 2.24], "O57": [10.26, 5.06, 1.16], "O59": [8.83, 8.36, 8.54], "O60": [0.4, 3.97, 7.42], "O61": [3.21, 5.69, 6.87], "O62": [7.22, 7.61, 2.58], "O63": [9.72, 6.78, 3.58], "O64": [9.03, 9.53, 3.15], "O65": [1.4, 4.7, 9.91], "O66": [4.72, 8.31, 0.3], "O68": [9.38, 2.98, 3.64], "O73": [3.83, 3.66, 0.81], "O75": [3.86, 6.28, 9.32], "O79": [1.26, 5.51, 5.38], "O80": [8.52, 5.18, 6.02], "O83": [9.99, 7.74, 6.06], "O84": [5.0, 9.22, 3.98], "O85": [0.0, 1.79, 6.08], "O87": [6.17, 10.15, 1.76], "O89": [9.67, 3.21, 10.35], "O90": [4.37, 3.97, 5.39], "O91": [5.66, 2.95, 2.72], "O93": [6.48, 6.26, 4.48], "O94": [2.58, 6.33, 1.09], "O95": [7.59, 6.43, 0.09], "O96": [6.23, 7.23, 7.84], "O97": [1.66, 2.06, 0.67], "O98": [0.7, 6.69, 8.32], "O100": [5.22, 5.57, 1.95], "O101": [5.63, 2.08, 7.68], "O102": [8.51, 5.23, 8.67], "O103": [5.58, 4.63, 7.54], "O104": [10.73, 8.03, 1.34], "Os105": [8.42, 4.67, 0.31]}}, {"charge": "+1", "unpaired_electrons": 1, "carriers": "on or beside the defect", "lowest_of_the_charges_tried_at_fermi_levels": "above 1.92 eV and below 3.19 eV", "formation_energy_in_r2scan_ev": 5.77, "correction_included_in_hse06_ev": 0.42, "bonds_of_the_added_Os": "O at 2.03, O at 2.03, O at 2.10, O at 2.14, O at 2.15, O at 2.32 Å", "atoms_with_most_spin": [{"atom": "Os105", "spin": 0.78}], "other_minima": [{"uncorrected_energy_over_this_in_hse06_ev": 0.57, "unpaired_electrons": 3}], "unpaired_electrons_tried_in_either_method": [1, 3, 5], "starts": {"HSE06": 2, "r²SCAN": 21}, "largest_force_ev_per_angstrom": 0.032, "relaxed_positions_of_atoms_that_moved_over_0.15_angstrom": {"Al27": [6.29, 8.15, 4.06], "Mg31": [6.42, 8.36, 0.59], "O45": [10.45, 10.95, 4.84], "O54": [6.38, 4.54, 10.31], "O55": [7.79, 4.63, 2.41], "O57": [10.4, 4.68, 1.56], "O62": [7.02, 7.6, 2.43], "O64": [8.84, 9.34, 3.07], "O83": [9.87, 8.02, 5.9], "O84": [4.98, 9.26, 3.92], "O93": [6.49, 6.35, 4.51], "O95": [8.75, 6.55, 0.63], "O98": [0.69, 6.64, 8.0], "O102": [8.8, 5.28, 8.91], "O104": [10.76, 8.03, 1.56], "Os105": [8.58, 4.53, 0.54]}}, {"charge": "0", "unpaired_electrons": 2, "carriers": "on or beside the defect", "lowest_of_the_charges_tried_at_fermi_levels": "above 3.19 eV and below 3.78 eV", "formation_energy_in_r2scan_ev": 8.02, "bonds_of_the_added_Os": "O at 1.99, O at 2.03, O at 2.05, O at 2.09 Å", "atoms_with_most_spin": [{"atom": "Os105", "spin": 1.57}, {"atom": "O55", "spin": 0.16, "from_the_added_atom_angstrom": 2.0, "bonds": "Al at 1.78, Os at 1.99, Mg at 2.10, Mg at 2.37 Å"}], "other_minima": [{"uncorrected_energy_over_this_in_hse06_ev": 0.09, "unpaired_electrons": 0}, {"uncorrected_energy_over_this_in_hse06_ev": 0.12, "unpaired_electrons": 2}, {"uncorrected_energy_over_this_in_hse06_ev": 0.69, "unpaired_electrons": 4}], "unpaired_electrons_tried_in_either_method": [0, 2, 4], "starts": {"HSE06": 4, "r²SCAN": 20}, "largest_force_ev_per_angstrom": 0.027, "relaxed_positions_of_atoms_that_moved_over_0.15_angstrom": {"Al15": [4.92, 3.0, 4.24], "Al22": [3.02, 5.18, 5.06], "Mg35": [9.78, 4.66, 3.29], "Mg42": [0.58, 5.87, 1.07], "Mg44": [2.29, 2.86, 2.44], "O52": [3.22, 4.06, 3.61], "O54": [5.91, 4.37, 10.2], "O55": [7.95, 4.57, 2.26], "O57": [11.36, 4.53, 2.12], "O73": [3.44, 3.98, 1.09], "O90": [4.59, 4.2, 5.53], "O101": [5.67, 2.18, 7.69], "O102": [8.81, 5.25, 8.88], "Os105": [8.75, 4.56, 0.44]}}, {"charge": "−1", "unpaired_electrons": 1, "carriers": "on or beside the defect", "lowest_of_the_charges_tried_at_fermi_levels": "above 3.78 eV", "formation_energy_in_r2scan_ev": 10.87, "correction_included_in_hse06_ev": 0.01, "bonds_of_the_added_Os": "O at 2.06, O at 2.10, O at 2.12, O at 2.16, Al at 2.48, Mg at 2.94 Å", "atoms_with_most_spin": [{"atom": "Os105", "spin": 0.81}], "other_minima": [{"uncorrected_energy_over_this_in_hse06_ev": 0.1, "unpaired_electrons": 1}, {"uncorrected_energy_over_this_in_hse06_ev": 0.54, "unpaired_electrons": 3}], "unpaired_electrons_tried_in_either_method": [1, 3, 5], "starts": {"HSE06": 3, "r²SCAN": 16}, "largest_force_ev_per_angstrom": 0.019, "relaxed_positions_of_atoms_that_moved_over_0.15_angstrom": {"Al4": [11.0, 7.34, 4.55], "Al15": [4.9, 3.0, 4.24], "Al17": [4.12, 3.73, 7.26], "Al22": [3.04, 5.17, 5.08], "Al28": [11.09, 4.03, 10.96], "Mg35": [9.72, 4.64, 3.16], "Mg42": [0.53, 5.89, 1.05], "Mg44": [2.23, 2.91, 2.43], "O52": [3.21, 4.05, 3.63], "O54": [5.84, 4.38, 10.2], "O57": [11.4, 4.58, 2.11], "O73": [3.42, 4.02, 1.12], "O79": [1.15, 5.5, 5.19], "O83": [9.93, 7.98, 5.83], "O89": [9.8, 3.02, 10.2], "O90": [4.61, 4.2, 5.54], "O94": [2.48, 6.5, 1.37], "O98": [0.68, 6.64, 7.93], "O101": [5.69, 2.23, 7.72], "O102": [8.84, 5.24, 8.83], "Os105": [8.69, 4.41, 0.47]}}]}